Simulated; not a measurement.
{"formula": "Ca2CrZrO6", "space_group": "P2_1/c", "property": "band gap and magnetic moments under pressure", "method": {"name": "r²SCAN+U (U = 1 eV on Cr), from cells of slightly less and more volume with the shape and atoms relaxed, at 0 K", "program": "dft", "known_error": "In our tests of r²SCAN on nine mostly stiff crystals without moments, the gap's dE/d ln V was on average 1.0 eV from the measured one and its dE/dP 7 meV per GPa, though a soft crystal's error per GPa can be many times that, and those tests say nothing of a magnet's slopes."}, "notes": ["The remaining notes are on the crystal's structure and ground state.", "r²SCAN+U can choose the wrong magnetic order, or give one to a crystal that really has none."], "caution": "Some of these results are doubtful; see the notes after them.", "structure": {"cell": {"a": 5.437, "b": 5.587, "c": 9.401, "beta": 124.96}, "sites": [["Ca", "4e", 0.2365, 0.0479, 0.7489], ["Cr", "2a", 0, 0, 0], ["Zr", "2d", 0.5, 0, 0.5], ["O", "4e", 0.1503, 0.2136, 0.451], ["O", "4e", 0.2357, 0.6966, 0.4553], ["O", "4e", 0.3252, 0.0259, 0.2371]], "relaxed_in": "r²SCAN+U (U = 1 eV on Cr)", "starting_structure": "a calculated one from the Alexandria database"}, "values": {"gap_slope_with_pressure_meV_per_GPa": 1.7, "gap_slope_with_log_volume_eV": -0.3, "least_direct_gap_slope_with_log_volume_eV": -0.13, "log_moment_slope_with_log_volume": 0.42, "hydrostatic_bulk_modulus_GPa": 179}, "ground_state": {"method": "r²SCAN+U", "program": "dft", "energy_above_hull_meV_per_atom": 43, "band_gap_eV": 0.78, "magnetic_order": "ferromagnetic"}, "notes_on_the_results": {"notes": ["With 2% less and more volume (steps of 0.02 in ln V), and the shape and atoms relaxed, in the same magnetic order, the pressure changes by +3.73 and −3.43 GPa, which is a bulk modulus of 179 GPa. Each 1% of volume changes a by 0.34%, b by 0.32% and c by 0.34%, and the angles too.", "The r²SCAN+U gap changes by +5 meV when squeezed and by −6 meV when stretched, so dE/d ln V is −0.30 eV and dE/dP is 1.7 meV per GPa.", "The least direct gap changes by +2 meV when squeezed and by −4 meV when stretched, so its dE/d ln V is −0.13 eV and its dE/dP is 0.7 meV per GPa.", "The integral of the spin density's size, which is 0.24 μB per atom, changes by −0.81% when squeezed and by +0.88% when stretched, so d ln m/d ln V is 0.42. The net moment doesn't change.", "A slope of under 1 eV in the volume is within the method's error, so even its sign is unsure.", "The remaining notes are on the crystal's structure and ground state.", "In our tests on oxides of tetravalent or pentavalent Cr, so narrow a gap in r²SCAN with a U was typically a quarter of HSE06's. So it may be several times too narrow, though the only one that we could set against measurement was too wide."]}, "run_times": {"this_property": ["r²SCAN+U relaxation in a fixed cell, 7 runs (20 atoms, 168 k-points, spin-polarised): from 36 s (2 steps) to 95 s (6 steps) on 16 vCPUs (Intel Xeon), summing to 7.7 min.", "r²SCAN+U single point with band energies, 3 runs (20 atoms, 168 k-points, spin-polarised): from 31 s to 49 s (both of those: bands at 68 k-points) on 16 vCPUs (Intel Xeon), summing to 1.9 min.", "Together these used 2.5 vCPU-hours."]}}